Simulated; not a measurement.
{"formula": "YNiSb", "space_group": "F-43m", "property": "relaxed structure and ground state", "method": {"name": "r²SCAN", "program": "ABINIT 10.8.3", "in_general": "The crystal is relaxed with density functional theory in ABINIT, a plane-wave PAW code, using r²SCAN, a meta-GGA functional, with spin. DFT starts from a learned potential's guess (PET-MAD or PET-OMat) where that lies near the starting structure, and from the starting structure too where the guess goes far. A few collinear magnetic orders are tried wherever a moment survives, and the relaxation keeps the starting symmetry unless such an order lowers it. All this is at 0 K, for perfectly ordered crystals, without zero-point energy, spin–orbit coupling, a Hubbard U or long-range dispersion forces. ABINIT's PAW files are the JTH set, which was made with PBE."}, "structure": {"cell": {"a": 6.336}, "sites": [["Y", "4a", 0, 0, 0], ["Ni", "4c", 0.25, 0.25, 0.25], ["Sb", "4b", 0.5, 0.5, 0.5]], "relaxed_in": "r²SCAN", "starting_structure": "a measured one from the Crystallography Open Database", "before_relaxation": {"space_group": "F-43m", "cell": {"a": 6.312}, "sites": [["Y", "4a", 0, 0, 0], ["Ni", "4c", 0.25, 0.25, 0.25], ["Sb", "4b", 0.5, 0.5, 0.5]]}}, "values": {"volume_Å3_per_atom": 21.19, "density_g_per_cm3": 7.03, "formation_energy_eV_per_atom": -0.993, "band_gap_eV": 0.39, "least_direct_gap_eV": 1.29, "magnetic_order": "none"}, "measured": ["Measured at an unlisted temperature: a = 6.312 Å (Proc. Rare Earth Res. Conf., 11th 2, 642, 1974; COD 1523479). The relaxed volume is 1.1% larger."], "notes_on_the_results": {"notes": ["Relaxed YNiSb: space group F-43m, 3 atoms in the primitive cell, 21.19 Å³ per atom, 7.03 g/cm³", "Neighbours: Y has 4 Ni at 2.74 Å and 6 Sb at 3.17 Å. Ni has 4 Y at 2.74 Å and 4 Sb at 2.74 Å. Sb has 4 Ni at 2.74 Å and 6 Y at 3.17 Å.", "Formation energy: −0.993 eV per atom, from hcp Y (space group P6_3/mmc, ferromagnetic in r²SCAN, unlike the real metal; the moments lower it by about 40 meV per atom), ferromagnetic fcc Ni (space group Fm-3m) and rhombohedral Sb (space group R-3m).", "Magnetism: no moments survive from a start with parallel spins.", "Band gap (r²SCAN): 0.39 eV, indirect, from Γ to X. The least direct gap is 1.29 eV, at a point near k = (0.13, 0.04, 0.01). Here k is in the reciprocal axes of the conventional cell."]}, "run_times": {"this_calculation": ["ABINIT, r²SCAN single point, 5 runs (3 atoms): from 26 s (5×5×5 k-mesh, light settings) to 52 s (4×4×4 k-mesh, spin-polarised, light settings) on 16 vCPUs (Intel Xeon), summing to 3.7 min.", "The learned potential PET-OMat, finite-difference Hessian to precondition DFT's relaxation (3 atoms): 4 s on 4 vCPUs (AMD EPYC).", "ABINIT, r²SCAN relaxation (3 atoms, 6×6×6 k-mesh, 2 steps): 61 s on 16 vCPUs (Intel Xeon).", "ABINIT, r²SCAN single point with band energies (3 atoms, 7×7×7 k-mesh, bands at 99 k-points): 78 s on 16 vCPUs (Intel Xeon).", "Together these used 96 vCPU-minutes."]}}